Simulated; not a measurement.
{"formula": "Cu3VTeS3", "space_group": "R3m", "property": "phonon spectrum", "method": {"name": "harmonic phonons by finite displacements in r²SCAN", "program": "The DFT code for the forces and phonopy 4.13 for the interpolation, with our own scripts for the force constants and sums", "known_error": "In our tests of r²SCAN on insulators without moments, the highest optical frequency at Γ, without any longitudinal shift, was typically 1.3% from the measured one (91 crystals) and the entropy at 298 K 1.2% (62), with nine in ten within about 6 and 4%, but one soft polar mode was 30% too low."}, "notes": ["The force constants are from frozen waves at 4 distinct wavevectors, on a superlattice that is at least 11 Å across.", "The LO–TO splitting is from Born charges and ε∞ found by perturbation theory with r²SCAN.", "The optical frequencies at Γ are without the shift of the longitudinal modes.", "The sums over the modes are given whether or not the crystal survives to each temperature, and leave out anharmonicity and thermal expansion.", "An instability between the calculated wavevectors could be missed, as could a weak one to a uniform strain.", "The Debye temperature is that of a Debye spectrum with the same mean frequency, and can lie far from the usual one, which rests on the sound waves.", "The dispersion's lines are in the reciprocal axes of the conventional cell, and run from Γ up to the wave that doubles the primitive cell. A point with * is interpolated, which is least sure for the lowest branches, and can make a real mode imaginary. At ζ = 0 the longitudinal modes have their shift for that direction.", "Wavevectors q are in the reciprocal axes of the conventional cell.", "The values leave out spin–orbit coupling.", "The remaining notes are on the crystal's structure and ground state.", "r²SCAN puts Cu's and Ag's filled d levels too high, so such a compound's gap is typically 0.6 to 1.1 eV too narrow, and can close."], "structure": {"cell": {"a": 7.944, "c": 9.149}, "sites": [["Cu", "9b", 0.1622, 0.8378, 0], ["V", "3a", 0, 0, 0.1691], ["Te", "3a", 0, 0, 0.448], ["S", "9b", 0.1829, 0.8171, 0.7537]], "relaxed_in": "r²SCAN", "starting_structure": "a calculated one, made by putting other elements into a structure from the Materials Project or the Crystallography Open Database and relaxing it with the learned potential PET-OMat"}, "values": {"has_imaginary_modes": false, "highest_frequency_cm-1": 454, "optical_frequencies_at_gamma_cm-1": [83, 83, 92, 142, 158, 158, 159, 164, 164, 194, 194, 265, 274, 280, 280, 302, 302, 320, 415, 444, 444], "highest_longitudinal_frequency_at_gamma_cm-1": 451, "frequencies_at_zone_boundary_cm-1": {"q = (0, 1/2, 1)": [47, 70, 80, 84, 92, 102, 129, 149, 156, 161, 167, 177, 192, 194, 262, 276, 283, 286, 293, 295, 324, 417, 447, 448], "q = (1/2, 0, 1/2)": [47, 48, 72, 86, 89, 92, 143, 149, 155, 159, 164, 172, 192, 193, 264, 274, 280, 285, 297, 298, 322, 416, 442, 446], "q = (0, 0, 3/2)": [49, 49, 55, 90, 110, 110, 128, 128, 164, 168, 168, 183, 195, 195, 262, 282, 284, 284, 292, 292, 326, 420, 454, 454]}, "dispersion_cm-1": {"(ζ, 0, 0)": {"ζ = 0": [0, 0, 0, 83, 83, 92, 142, 158, 158, 159, 164, 164, 194, 196, 265, 274, 280, 280, 302, 302, 320, 415, 444, 451], "ζ = 3/8*": [41, 45, 67, 79, 81, 94, 137, 153, 158, 160, 165, 169, 194, 196, 263, 275, 282, 283, 298, 299, 322, 416, 445, 449], "ζ = 3/4*": [58, 59, 70, 82, 96, 101, 133, 144, 160, 164, 166, 175, 193, 194, 263, 277, 283, 285, 294, 294, 324, 418, 448, 448], "ζ = 9/8*": [54, 59, 71, 86, 97, 101, 134, 141, 161, 165, 166, 174, 193, 194, 263, 277, 283, 284, 293, 293, 324, 418, 448, 449], "ζ = 3/2": [47, 70, 80, 84, 92, 102, 129, 149, 156, 161, 167, 177, 192, 194, 262, 276, 283, 286, 293, 295, 324, 417, 447, 448]}, "(ζ, ζ, 0)": {"ζ = 0": [0, 0, 0, 83, 83, 92, 142, 158, 158, 159, 164, 164, 194, 196, 265, 274, 280, 280, 302, 302, 320, 415, 444, 451], "ζ = 1/6*": [33, 36, 53, 80, 83, 94, 139, 155, 157, 159, 165, 167, 194, 196, 264, 275, 282, 282, 299, 300, 321, 416, 444, 449], "ζ = 1/4*": [47, 50, 71, 78, 83, 95, 136, 153, 157, 160, 166, 170, 194, 195, 263, 275, 282, 283, 297, 298, 322, 416, 445, 448], "ζ = 1/3*": [54, 59, 73, 83, 89, 96, 133, 151, 156, 160, 167, 173, 194, 194, 262, 276, 283, 284, 295, 297, 323, 417, 446, 448], "ζ = 1/2": [47, 70, 80, 84, 92, 102, 129, 149, 156, 161, 167, 177, 192, 194, 262, 276, 283, 286, 293, 295, 324, 417, 447, 448]}, "(0, 0, ζ)": {"ζ = 0": [0, 0, 0, 83, 83, 92, 142, 158, 158, 160, 164, 164, 194, 194, 265, 275, 280, 280, 302, 302, 320, 419, 444, 444], "ζ = 3/8*": [32, 32, 50, 85, 85, 89, 145, 155, 155, 161, 164, 164, 193, 193, 265, 274, 281, 281, 299, 299, 320, 417, 443, 443], "ζ = 3/4*": [54, 54, 79, 80, 91, 91, 146, 146, 156, 165, 165, 166, 192, 192, 265, 275, 282, 282, 295, 295, 322, 417, 445, 445], "ζ = 9/8*": [55, 55, 64, 88, 103, 103, 134, 134, 163, 167, 167, 178, 194, 194, 263, 279, 284, 284, 293, 293, 325, 419, 451, 451], "ζ = 3/2": [49, 49, 55, 90, 110, 110, 128, 128, 164, 168, 168, 183, 195, 195, 262, 282, 284, 284, 292, 292, 326, 420, 454, 454]}}, "density_of_states": {"bin_width_cm-1": 25, "percent_of_modes": [0, 3, 9, 11, 2, 7, 17, 10, 0, 0, 6, 19, 4, 0, 0, 0, 4, 8, 1]}, "mean_frequency_cm-1": 213, "mean_frequency_by_element_cm-1": {"Cu": 142, "V": 307, "Te": 122, "S": 282}, "debye_temperature_of_the_mean_frequency_K": 408, "widest_gap_cm-1": 89, "branch_groups": [{"branches": 6, "range_cm-1": [0, 110], "kinetic_energy_percent": {"Cu": 57, "Te": 24, "S": 15}}, {"branches": 6, "range_cm-1": [128, 183], "kinetic_energy_percent": {"Cu": 69, "Te": 23}}, {"branches": 2, "range_cm-1": [191, 196], "kinetic_energy_percent": {"S": 36, "V": 35, "Cu": 29}}, {"branches": 1, "range_cm-1": [262, 265], "kinetic_energy_percent": {"S": 81, "Cu": 19}}, {"branches": 3, "range_cm-1": [274, 286], "kinetic_energy_percent": {"S": 71, "Cu": 15, "V": 10}}, {"branches": 2, "range_cm-1": [292, 302], "kinetic_energy_percent": {"S": 90}}, {"branches": 1, "range_cm-1": [320, 326], "kinetic_energy_percent": {"S": 69, "V": 24}}, {"branches": 1, "range_cm-1": [415, 420], "kinetic_energy_percent": {"S": 67, "V": 31}}, {"branches": 2, "range_cm-1": [442, 454], "kinetic_energy_percent": {"S": 49, "V": 49}}], "zero_point_energy_meV_per_atom": 39.5, "vibrational_free_energy_meV_per_atom": {"50 K": 39, "100 K": 36, "200 K": 19, "298 K": -8, "600 K": -130, "1000 K": -352}, "vibrational_entropy_J_per_K_mol_atoms": {"50 K": 3.4, "100 K": 10.0, "200 K": 21.6, "298 K": 30.2, "600 K": 46.6, "1000 K": 59.1}, "isochoric_heat_capacity_J_per_K_mol_atoms": {"50 K": 6.1, "100 K": 13.2, "200 K": 20.1, "298 K": 22.4, "600 K": 24.3, "1000 K": 24.7}, "isochoric_specific_heat_at_298_K_J_per_g_K": 0.386, "mean_on_site_force_constant_N_per_m": {"Cu": 92, "V": 333, "Te": 141, "S": 170}, "rms_displacement_along_one_axis_at_298_K_Å": {"Cu": 0.111, "V": 0.079, "Te": 0.096, "S": 0.095}, "rms_displacement_along_one_axis_at_0_K_Å": {"Cu": 0.049, "V": 0.039, "Te": 0.038, "S": 0.049}, "rms_displacement_by_axis_at_298_K_Å": {"Cu": {"c": 0.109, "perpendicular to c": 0.112}, "V": {"c": 0.078, "perpendicular to c": 0.079}, "Te": {"c": 0.086, "perpendicular to c": 0.101}, "S": {"c": 0.097, "perpendicular to c": 0.094}}}, "ground_state": {"method": "r²SCAN", "program": "dft", "energy_above_hull_meV_per_atom": 0, "magnetic_order": "none"}, "notes_on_the_results": {"notes": ["The zone's boundary is listed only where a wave doubles the cell. The softest mode there has 55% of its kinetic energy on Cu, 31% on Te and 14% on S. Cu moves furthest."]}, "run_times": {"this_property": ["r²SCAN single point (8 atoms, 432 k-points): 25 s on 4 vCPUs (AMD EPYC).", "r²SCAN single point, 46 runs: from 12 s (8 atoms, 432 k-points) to 48 s (16 atoms, 216 k-points) on 16 vCPUs (AMD EPYC), summing to 23 min.", "r²SCAN DFPT permittivity and Born charges with their ground state (8 atoms, 128 k-points, further k-points of its own for the field's response): 13 s on 16 vCPUs (AMD EPYC).", "phonopy, phonon spectrum and thermal properties from given force constants (8 atoms): 2 s on 4 vCPUs (AMD EPYC).", "phonopy, phonon density of states from given force constants (8 atoms): 2 s on 4 vCPUs (AMD EPYC).", "phonopy, phonon dispersion from given force constants (8 atoms): 1 s on 4 vCPUs (AMD EPYC).", "Together these used 6.2 vCPU-hours."]}}